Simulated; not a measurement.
{"series": "recombinative desorption, as the site changes (reaction: H* + H* → H₂(g); crystal: Si; face: (001)-2×1; cover of the other sites: none; a guest atom: with one Sb atom just under the site)", "what_changes": "the site", "about": "These values are gathered from the members' own records, and the series may have further members that aren't given here. A pair of members is compared in the methods that have both. The methods disagree on it if two put it in opposite orders, each by more than any stated margin, and it's otherwise too close to tell if one is within that margin. Signs are counted likewise. A percentage is null where the mean size is within the margin. Agreement between methods doesn't show that they're right.", "quantities": [{"quantity": "the barrier from the lowest earlier minimum on the surface to the saddle, in eV", "methods_and_checks": ["Plane-wave PAW DFT on slabs in the DFT code, with no zero-point terms. A learned potential proposed the structures, r²SCAN+rVV10 converged them, and any other method is a single point on those. This sort of step missed our check against measurements. Against 6 measured barriers to the desorption of H₂ from Si, Ge and diamond, and of HCl and HBr from Ge, with zero-point terms added and the lowest of our mechanisms for each, r²SCAN+rVV10 was off by 0.33 eV on average (15% of their mean size), and too high in 4. On the same structures the error was 0.34 eV (15%) in HSE06-D3(BJ), 0.43 eV (19%) in rev-vdW-DF2, 0.49 eV (21%) in RPBE. Of 8 differences over 0.3 eV between those cases, r²SCAN+rVV10 had the right sign in 8, and was off by 0.63 eV (39%) on average. Most of the references rest on desorption peaks with an assumed prefactor, and are uncertain by about 15%. The largest misses, on diamond, are each for one mechanism. RPBE has no dispersion term, so can put a state that dispersion binds, as it does a large adsorbed molecule, far too high. The methods' agreement is therefore also counted without it."], "members": [{"member": "at neighbouring atoms of two dimers in one row (Si–H and Si–H)", "note": "The program warned of one of its states in HSE06-D3(BJ).", "r²SCAN+rVV10": 2.2, "HSE06-D3(BJ)": 2.16, "rev-vdW-DF2": 1.89, "RPBE": 1.95}, {"member": "at the two atoms of one dimer (Si–H and Si–H)", "note": "Its own record lists a doubt.", "r²SCAN+rVV10": 2.6, "HSE06-D3(BJ)": 2.57, "rev-vdW-DF2": 2.44, "RPBE": 2.45}], "agreement": {"margin": 0.03, "all methods but RPBE": {"on_each_member's_sign": {"agree": 2, "disagree": 0}, "on_each_pair's_order": {"agree": 1, "disagree": 0}}, "all methods": {"on_each_member's_sign": {"agree": 2, "disagree": 0}, "on_each_pair's_order": {"agree": 1, "disagree": 0}}, "HSE06-D3(BJ) against r²SCAN+rVV10": {"on_each_member's_sign": {"agree": 2, "disagree": 0}, "on_each_pair's_order": {"agree": 1, "disagree": 0}, "mean_difference": -0.035, "mean_absolute_difference_as_percent_of_the_mean_size": 1.5, "mean_absolute_difference_in_changes_between_members_as_percent_of_their_mean_size": 2.5}, "rev-vdW-DF2 against r²SCAN+rVV10": {"on_each_member's_sign": {"agree": 2, "disagree": 0}, "on_each_pair's_order": {"agree": 1, "disagree": 0}, "mean_difference": -0.235, "mean_absolute_difference_as_percent_of_the_mean_size": 9.8, "mean_absolute_difference_in_changes_between_members_as_percent_of_their_mean_size": 37.5}, "RPBE against r²SCAN+rVV10": {"on_each_member's_sign": {"agree": 2, "disagree": 0}, "on_each_pair's_order": {"agree": 1, "disagree": 0}, "mean_difference": -0.2, "mean_absolute_difference_as_percent_of_the_mean_size": 8.3, "mean_absolute_difference_in_changes_between_members_as_percent_of_their_mean_size": 25.0}}}, {"quantity": "the largest rise on the whole way from the reactants to the products, any desorption included, in eV", "methods_and_checks": ["Plane-wave PAW DFT on slabs in the DFT code, with no zero-point terms. A learned potential proposed the structures, r²SCAN+rVV10 converged them, and any other method is a single point on those. This sort of step missed our check against measurements. Against 6 measured barriers to the desorption of H₂ from Si, Ge and diamond, and of HCl and HBr from Ge, with zero-point terms added and the lowest of our mechanisms for each, r²SCAN+rVV10 was off by 0.33 eV on average (15% of their mean size), and too high in 4. On the same structures the error was 0.34 eV (15%) in HSE06-D3(BJ), 0.43 eV (19%) in rev-vdW-DF2, 0.49 eV (21%) in RPBE. Of 8 differences over 0.3 eV between those cases, r²SCAN+rVV10 had the right sign in 8, and was off by 0.63 eV (39%) on average. Most of the references rest on desorption peaks with an assumed prefactor, and are uncertain by about 15%. The largest misses, on diamond, are each for one mechanism. RPBE has no dispersion term, so can put a state that dispersion binds, as it does a large adsorbed molecule, far too high. The methods' agreement is therefore also counted without it."], "members": [{"member": "at neighbouring atoms of two dimers in one row (Si–H and Si–H)", "note": "The program warned of one of its states in HSE06-D3(BJ).", "r²SCAN+rVV10": 2.2, "HSE06-D3(BJ)": 2.16, "rev-vdW-DF2": 1.89, "RPBE": 1.95}, {"member": "at the two atoms of one dimer (Si–H and Si–H)", "note": "Its own record lists a doubt.", "r²SCAN+rVV10": 2.6, "HSE06-D3(BJ)": 2.57, "rev-vdW-DF2": 2.44, "RPBE": 2.45}], "agreement": {"margin": 0.03, "all methods but RPBE": {"on_each_member's_sign": {"agree": 2, "disagree": 0}, "on_each_pair's_order": {"agree": 1, "disagree": 0}}, "all methods": {"on_each_member's_sign": {"agree": 2, "disagree": 0}, "on_each_pair's_order": {"agree": 1, "disagree": 0}}, "HSE06-D3(BJ) against r²SCAN+rVV10": {"on_each_member's_sign": {"agree": 2, "disagree": 0}, "on_each_pair's_order": {"agree": 1, "disagree": 0}, "mean_difference": -0.035, "mean_absolute_difference_as_percent_of_the_mean_size": 1.5, "mean_absolute_difference_in_changes_between_members_as_percent_of_their_mean_size": 2.5}, "rev-vdW-DF2 against r²SCAN+rVV10": {"on_each_member's_sign": {"agree": 2, "disagree": 0}, "on_each_pair's_order": {"agree": 1, "disagree": 0}, "mean_difference": -0.235, "mean_absolute_difference_as_percent_of_the_mean_size": 9.8, "mean_absolute_difference_in_changes_between_members_as_percent_of_their_mean_size": 37.5}, "RPBE against r²SCAN+rVV10": {"on_each_member's_sign": {"agree": 2, "disagree": 0}, "on_each_pair's_order": {"agree": 1, "disagree": 0}, "mean_difference": -0.2, "mean_absolute_difference_as_percent_of_the_mean_size": 8.3, "mean_absolute_difference_in_changes_between_members_as_percent_of_their_mean_size": 25.0}}}, {"quantity": "the reaction energy, in eV", "methods_and_checks": ["Plane-wave PAW DFT on slabs in the DFT code, with no zero-point terms. A learned potential proposed the structures, r²SCAN+rVV10 converged them, and any other method is a single point on those. This sort of step missed our check against measurements. Against 6 measured barriers to the desorption of H₂ from Si, Ge and diamond, and of HCl and HBr from Ge, with zero-point terms added and the lowest of our mechanisms for each, r²SCAN+rVV10 was off by 0.33 eV on average (15% of their mean size), and too high in 4. On the same structures the error was 0.34 eV (15%) in HSE06-D3(BJ), 0.43 eV (19%) in rev-vdW-DF2, 0.49 eV (21%) in RPBE. Of 8 differences over 0.3 eV between those cases, r²SCAN+rVV10 had the right sign in 8, and was off by 0.63 eV (39%) on average. Most of the references rest on desorption peaks with an assumed prefactor, and are uncertain by about 15%. The largest misses, on diamond, are each for one mechanism. RPBE has no dispersion term, so can put a state that dispersion binds, as it does a large adsorbed molecule, far too high. The methods' agreement is therefore also counted without it."], "members": [{"member": "at neighbouring atoms of two dimers in one row (Si–H and Si–H)", "note": "The program warned of one of its states in HSE06-D3(BJ).", "r²SCAN+rVV10": 2.06, "HSE06-D3(BJ)": 2.05, "rev-vdW-DF2": 1.73, "RPBE": 1.63}, {"member": "at the two atoms of one dimer (Si–H and Si–H)", "note": "Its own record lists a doubt.", "r²SCAN+rVV10": 2.13, "HSE06-D3(BJ)": 2.12, "rev-vdW-DF2": 1.85, "RPBE": 1.72}], "agreement": {"margin": 0.03, "all methods but RPBE": {"on_each_member's_sign": {"agree": 2, "disagree": 0}, "on_each_pair's_order": {"agree": 1, "disagree": 0}}, "all methods": {"on_each_member's_sign": {"agree": 2, "disagree": 0}, "on_each_pair's_order": {"agree": 1, "disagree": 0}}, "HSE06-D3(BJ) against r²SCAN+rVV10": {"on_each_member's_sign": {"agree": 2, "disagree": 0}, "on_each_pair's_order": {"agree": 1, "disagree": 0}, "mean_difference": -0.01, "mean_absolute_difference_as_percent_of_the_mean_size": 0.5, "mean_absolute_difference_in_changes_between_members_as_percent_of_their_mean_size": 0.0}, "rev-vdW-DF2 against r²SCAN+rVV10": {"on_each_member's_sign": {"agree": 2, "disagree": 0}, "on_each_pair's_order": {"agree": 1, "disagree": 0}, "mean_difference": -0.305, "mean_absolute_difference_as_percent_of_the_mean_size": 14.6, "mean_absolute_difference_in_changes_between_members_as_percent_of_their_mean_size": 71.4}, "RPBE against r²SCAN+rVV10": {"on_each_member's_sign": {"agree": 2, "disagree": 0}, "on_each_pair's_order": {"agree": 1, "disagree": 0}, "mean_difference": -0.42, "mean_absolute_difference_as_percent_of_the_mean_size": 20.0, "mean_absolute_difference_in_changes_between_members_as_percent_of_their_mean_size": 28.6}}}]}